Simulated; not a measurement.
{"reaction": "WI5 → WI4 + I", "what": "Loss of I from tungsten pentaiodide as a radical, in the gas", "about": "Each species is calculated as one uncharged molecule in vacuum, in its lowest form found, whatever its form in a real solid, liquid or vapour. Molecules are chosen to fill series, and some have never been made.", "series": ["Loss of I from MI5 as a radical, in the gas", "Loss of X from WX5 as a radical, in the gas", "Loss of I from WIₙ as a radical, in the gas"], "method": {"program": "The DFT code, in Gaussian basis sets, with all electrons and scalar relativity (X2C).", "structures": "Shapes, conformers and spins were searched with the learned potential OrbMol-v2. The lowest few of each spin were then relaxed in PBE0-D3(BJ), which also gave the harmonic vibrations. That used x2c-TZVPPall on C and H, and the energies' basis on other atoms.", "energies": "Single points on those structures, each with a search for lower electronic states, in x2c-TZVPPall (quadruple zeta from K on) with added diffuse functions, and with no counterpoise correction. Open shells are unrestricted, and so is a singlet where that lowers it. Each species has the spin that is lowest in ωB97M-V, which is the main method. ωB97M(2) is a double hybrid. Its second-order term can fail badly for a partly filled d shell, above all in the first row.", "CCSD(T)": "On restricted Hartree–Fock orbitals, in x2c-TZVPPall, plus MP2's change on going to x2c-QZVPPall with added diffuse functions. Hf to Hg instead have cc-pwCVTZ-PP and cc-pwCVQZ-PP, with core potentials. The valence is correlated, with any shells just under it, and the rest is frozen. It isn't extrapolated to a complete basis.", "thermal_terms": "An ideal gas at 1 bar, of rigid rotors with PBE0-D3(BJ)'s unscaled harmonic vibrations. The entropy of modes under about 100 cm⁻¹ is damped by Grimme's formula. Only one conformer counts, so entropies and free energies of floppy molecules are rough. All the methods share these terms, and the spin–orbit shift.", "charges_and_bond_orders": "Intrinsic charges and spin populations come from the DFT code's own form of intrinsic atomic orbitals, and bond orders are Wiberg–Mayer indices in similar orbitals.", "spin_orbit_coupling": "Its shift is that of self-consistent two-component PBE0, in a triple-zeta basis with spin–orbit core potentials on heavy atoms. A light degenerate radical has its first-order lowering instead, and a free F, Cl or Br atom has its hydride's shift plus that lowering (an atom's from the DFT code's built-in PBE atom)."}, "check_against_measurements": "On 30 measured transition metals' bond enthalpies (nearly all to F, Cl or methyl, and none of them to Zr or Hf), ωB97M-V is off by a mean of 18 kJ/mol (4.8%), and passes the marks that were set beforehand. Its changes between like molecules are 23% off, and 47 of the 49 clear ones have the right sign. The other methods' mean errors are PBE0-D3(BJ) 3.7%, r²SCAN-D4 6.2%, ωB97M(2) 5.3%, CCSD(T) 3.8% on 25. CCSD(T)'s leaves out 1 case with a free Cu atom or opposed spins, withheld by a rule made after this check showed that such values can be far off.", "check_of_the_search": "Of 139 random reactions that were searched again, with 2.5 times the effort and other random starts, 0 of 263 species and 2 of 32 saddles came out over 4 kJ/mol lower. The largest fall in a barrier was 41 kJ/mol (13%). The reaction enthalpies moved by a mean of 0.1 kJ/mol (0.04%). That leaves out 1 whose repeat hadn't ended.", "doubts": ["Some of these results are doubtful; see the notes after them."], "products_less_reactants": {"enthalpy_at_298_K_kJ_per_mol": {"ωB97M-V": 85.8, "PBE0-D3(BJ)": 119.6, "r²SCAN-D4": 114.0, "ωB97M(2)": 130.1, "CCSD(T)": 118.7}, "agreement": "The 5 values agree on its sign. They span 44 kJ/mol, or 52% of ωB97M-V's.", "its_parts_kJ_per_mol": {"ωB97M-V electronic energy": 107.9, "spin–orbit shift": -20.8, "PBE0-D3(BJ) zero-point energy": -2.0, "heating to 298 K": 0.6}, "PBE0-D3(BJ)_entropy_at_298_K_J_per_mol_K": 121, "ωB97M-V_Gibbs_energy_at_1_bar_kJ_per_mol": {"298 K": 50, "500 K": 25, "700 K": 0}, "D3(BJ)_dispersion's_part_of_PBE0's_value_kJ_per_mol": 18.3}, "the_broken_bond_in_PBE0-D3(BJ)": {"ligand": "I", "distances_Å": {"W–I": 2.655}, "bond_order": 0.98, "relaxed_force_constant_N_per_m": 134, "ligand's_intrinsic_charge_e": -0.19, "ligand's_Bader_charge_e": -0.32, "electronic_energy_to_part_the_unrelaxed_fragments_kJ_per_mol": 215, "their_relaxation_afterwards_kJ_per_mol": {"the rest": -74, "the ligand": 0}}, "ceilings_on_the_rate": {"method": "A rough ceiling, as no path was searched: the equilibrium constant, times the rate at which the two products would rejoin if every collision of hard spheres 5 Å across did so, and at most kT/h. A barrier to rejoining, a change of spin or the need to line up makes the real rate lower, perhaps by powers of ten. It's the forward rate alone, in the high-pressure limit, so a small molecule at a reactor's pressure can be far slower, and a surface far faster. The rates aren't checked against measurements, and an error of 10 kJ/mol changes one 8-fold at 300 °C. The methods share their entropies, whose error can be tenfold too, and isn't in the spread.", "200 °C": {"log10_of_the_rate_per_s": {"ωB97M-V": 6.5, "PBE0-D3(BJ)": 2.8, "r²SCAN-D4": 3.4, "ωB97M(2)": 1.6, "CCSD(T)": 2.9}, "spread_across_methods_in_powers_of_ten": 4.9, "in_ωB97M-V": {"set_by": "the products' parting", "ΔH_kJ_per_mol": 85, "log10_of_the_prefactor_of_exp(−ΔH/RT)_per_s": 15.9}}, "300 °C": {"log10_of_the_rate_per_s": {"ωB97M-V": 8.1, "PBE0-D3(BJ)": 5.0, "r²SCAN-D4": 5.5, "ωB97M(2)": 4.1, "CCSD(T)": 5.1}, "spread_across_methods_in_powers_of_ten": 4.0, "in_ωB97M-V": {"set_by": "the products' parting", "ΔH_kJ_per_mol": 85, "log10_of_the_prefactor_of_exp(−ΔH/RT)_per_s": 15.8}}, "400 °C": {"log10_of_the_rate_per_s": {"ωB97M-V": 9.3, "PBE0-D3(BJ)": 6.6, "r²SCAN-D4": 7.1, "ωB97M(2)": 5.8, "CCSD(T)": 6.7}, "spread_across_methods_in_powers_of_ten": 3.4, "in_ωB97M-V": {"set_by": "the products' parting", "ΔH_kJ_per_mol": 84, "log10_of_the_prefactor_of_exp(−ΔH/RT)_per_s": 15.8}}}, "species": [{"species": "WI5", "name": "tungsten pentaiodide", "formula": "I5W", "spin": "doublet", "⟨S²⟩_in_ωB97M-V": 0.766, "starts_relaxed": {"by the learned potential": 16, "by DFT, until clearly higher": 6}, "in_PBE0-D3(BJ)": {"bonds_to_the_centre": [{"ligand": "I", "count": 2, "distances_Å": {"W–I": 2.629}, "bond_order": 1.02, "relaxed_force_constant_N_per_m": 118, "ligand's_intrinsic_charge_e": -0.15}, {"ligand": "I", "count": 2, "distances_Å": {"W–I": 2.655}, "bond_order": 0.98, "relaxed_force_constant_N_per_m": 134, "ligand's_intrinsic_charge_e": -0.19}, {"ligand": "I", "count": 1, "distances_Å": {"W–I": 2.547}, "bond_order": 1.21, "relaxed_force_constant_N_per_m": 130, "ligand's_intrinsic_charge_e": -0.01}], "angles_degrees": {"I–W–I": [87, 99, 114, 133, 163]}, "centre's_charge_e": {"intrinsic": 0.69, "Bader": 1.46}, "centre's_intrinsic_spin_population": 1.0, "dipole_moment_D": 1.86, "highest_filled_level_eV": -6.66, "orbital_gap_eV": 2.15, "zero_point_energy_kJ_per_mol": 8.6, "entropy_at_298_K_J_per_mol_K": 494, "strongest_harmonic_infrared_bands_[cm⁻¹,km/mol]": [[200, 55], [214, 25], [232, 26]], "atoms_Å": "W 0.000 0.000 0.000; I -1.894 -0.231 -1.808; I -1.641 -1.280 1.649; I 0.390 1.701 1.965; I 1.816 -1.776 -0.190; I 1.069 1.839 -1.589"}}, {"species": "WI4", "name": "tungsten tetraiodide", "formula": "I4W", "spin": "triplet", "⟨S²⟩_in_ωB97M-V": 2.017, "spins_tried": ["singlet", "triplet"], "electronic_energies_of_other_low_spins_over_this_one_kJ_per_mol": {"broken-symmetry singlet (a mixture of spins, with ⟨S²⟩ = 1.01 in ωB97M-V)": {"ωB97M-V": 28.9, "PBE0-D3(BJ)": 29.9, "r²SCAN-D4": 33.6, "ωB97M(2)": 25.7}}, "starts_relaxed": {"by the learned potential": 34, "by DFT, until clearly higher": 10}, "in_PBE0-D3(BJ)": {"bonds_to_the_centre": [{"ligand": "I", "count": 4, "distances_Å": {"W–I": 2.573}, "bond_order": 1.11, "relaxed_force_constant_N_per_m": 208, "ligand's_intrinsic_charge_e": -0.17}], "angles_degrees": {"I–W–I": [109, 110]}, "centre's_charge_e": {"intrinsic": 0.67, "Bader": 1.33}, "centre's_intrinsic_spin_population": 1.75, "dipole_moment_D": 0.0, "highest_filled_level_eV": -6.24, "orbital_gap_eV": 3.0, "zero_point_energy_kJ_per_mol": 6.6, "entropy_at_298_K_J_per_mol_K": 434, "strongest_harmonic_infrared_bands_[cm⁻¹,km/mol]": [[229, 81]], "atoms_Å": "W 0.000 0.000 0.000; I -0.164 2.096 -1.483; I -1.369 0.359 2.149; I 2.462 -0.429 0.613; I -0.931 -2.028 -1.281"}}, {"species": "I", "name": "iodine atom", "formula": "I", "smiles": "[I]", "spin": "doublet", "⟨S²⟩_in_ωB97M-V": 0.753}], "notes_on_the_results": {"doubts": ["ωB97M-V's reaction energy is 33 kJ/mol below CCSD(T)'s 141 (both electronic), so the main value is unsure."]}, "run_times": ["search over shapes, conformers and spins, with the learned potential OrbMol-v2, 2 runs (5 to 6 atoms): 14 to 28 s each on 4 vCPUs (AMD EPYC, Intel Xeon).", "PBE0-D3(BJ) relaxations and vibrations, in the DFT code, 2 runs (5 to 6 atoms): 7,901 to 9,243 s each on 8 vCPUs (AMD EPYC).", "single points in four functionals, with PBE0's charges and bond orders, in the DFT code, 3 runs (5 to 6 atoms): 364 to 669 s each on 8 vCPUs (AMD EPYC).", "PBE0-D3(BJ) relaxations and vibrations, in the DFT code (1 atoms): 6 s on 4 vCPUs (AMD EPYC).", "single points in four functionals, with PBE0's charges and bond orders, in the DFT code (1 atoms): 7 s on 4 vCPUs (AMD EPYC).", "PBE0 single points without and with spin–orbit coupling, in the DFT code, 2 runs (5 to 6 atoms): 128 to 234 s each on 8 vCPUs (AMD EPYC).", "CCSD(T) in a triple-zeta basis, and MP2 in a quadruple-zeta one, in the DFT code, 2 runs (5 to 6 atoms): 84 to 213 s each on one H200.", "PBE0 single points without and with spin–orbit coupling, in the DFT code (1 atoms): 4 s on 4 vCPUs (AMD EPYC).", "CCSD(T) in a triple-zeta basis, and MP2 in a quadruple-zeta one, in the DFT code (1 atoms): 5 s on 4 vCPUs (AMD EPYC).", "PBE0-D3(BJ) single points of the two unrelaxed fragments, in the DFT code (5 atoms): 65 s on 8 vCPUs (AMD EPYC)."]}